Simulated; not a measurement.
{"formula": "Fr2LiMnO4", "space_group": "Cmc2_1", "property": "magnetic ordering temperature, exchange couplings and magnons", "method": {"name": "r²SCAN+U (U = 1.7 eV on Mn) fit to collinear orders' energies, with a classical Monte Carlo", "program": "The DFT code and UppASD 6.0.2", "known_error": "On oxides and fluorides with a U it was mostly too low, and came within a quarter of the measured ordering temperature for 7 of 9 in our first test but only 1 of 11 in a second, where it gave 0.1 to 2 times the measured one, and it was far too high for a ferromagnetic iodide."}, "notes": ["These values belong to the calculated collinear order, which may well not be the real one, and another order would have others.", "The couplings are from the energies of collinear orders, with the relaxed crystal held. 15 runs were made, in cells of up to 32 atoms. The k-meshes have 16 to 36 points.", "The magnons are from linear spin-wave theory without anisotropy.", "The Curie–Weiss temperature is much rougher than an ordering temperature, and can have the wrong sign where couplings compete.", "A coupling's neighbours are the number of such pairs that an atom of its first site has, on average.", "With the same couplings, quantum spins S would have mean-field and Curie–Weiss temperatures (S + 1)/S times as large as these classical ones.", "With a U the couplings and magnons may still be too strong. Classical spins order too low, which can hide that in the temperature.", "The values leave out spin–orbit coupling.", "The remaining notes are on the crystal's structure and ground state.", "Nearly all the compounds of Fr from which the hull is built are copies of like elements' compounds, so a missing competing phase is likelier than usual.", "In our tests on oxides, the gap in r²SCAN with a U missed measured ones by 0.5 eV on average, and was about as often too wide as too narrow.", "r²SCAN+U can choose the wrong magnetic order, or give one to a crystal that really has none."], "caution": "Some of these results are doubtful; see the notes after them.", "structure": {"cell": {"a": 6.064, "b": 12.461, "c": 8.289}, "sites": [["Fr", "4a", 0, 0.0742, 0], ["Fr", "4a", 0, 0.3942, 0.1393], ["Li", "4a", 0, 0.2095, 0.4176], ["Mn", "4a", 0, 0.2976, 0.6991], ["O", "4a", 0, 0.1651, 0.6467], ["O", "4a", 0, 0.3582, 0.5153], ["O", "8b", 0.2317, 0.329, 0.8022]], "relaxed_in": "r²SCAN+U (U = 1.7 eV on Mn)", "starting_structure": "a guess, made by putting other elements into another crystal's structure, with its cell estimated from like compounds, by learned potentials and a fit to DFT's volumes"}, "values": {"neel_temperature_K": null, "mean_field_temperature_K": 1.4, "curie_weiss_temperature_K": -0.5, "model_keeps_the_order": true, "magnon_bandwidth_meV": 0.6, "fastest_magnon_speed_km_per_s": 0.3, "slowest_magnon_speed_km_per_s": 0.02, "mean_spins_with_what_they_induce_μB": {"Mn": 2.0}, "chief_couplings": [{"pair": "Mn–Mn", "distance_Å": 5.27, "neighbours": 4, "spins": "opposed", "J_meV": -0.05}, {"pair": "Mn–Mn", "distance_Å": 6.06, "neighbours": 2, "spins": "parallel", "J_meV": -0.02}, {"pair": "Mn–Mn", "distance_Å": 6.93, "neighbours": 4, "spins": "parallel", "J_meV": 0.0}, {"pair": "Mn–Mn", "distance_Å": 8.29, "neighbours": 2, "spins": "parallel", "J_meV": 0.09}, {"pair": "Mn–Mn", "distance_Å": 8.5, "neighbours": 2, "spins": "opposed", "J_meV": -0.01}]}, "ground_state": {"method": "r²SCAN+U", "program": "dft", "energy_above_hull_meV_per_atom": 0, "magnetic_order": "antiferromagnetic", "kind_of_order_is_decided_in_this_method": false}, "notes_on_the_results": {"notes": ["They are fitted to E = −Σ J e·e over pairs of unit vectors, so a positive J favours parallel spins. There are 6 couplings, out to 8.5 Å, which take in those of longer bonds. Of the couplings, 1 is too small to tell from none, and taken as none. The fit misses the energies by 0.00 meV per spin, where those energies span 0.30 meV per spin.", "All of one atom's couplings add up to: Mn +0.36 meV. In such a sum each counts as positive where it favours this order. In the model, parallel spins lie 0.24 meV per spin above this order, with the structure held.", "In the model this order is stable against every small turn, so no spiral, canting or other order lies lower.", "In a classical Monte Carlo (UppASD) it orders at 0.68 K, against 1.4 K in mean field. In two directions or three the order has next to no stiffness against a slow twist, since its couplings are weak there, or cancel. The Monte Carlo's figure then rests on what little holds the order together, and on the shape of the sample that was simulated, so it isn't given as a value. Whether and where the real crystal orders would also depend on quantum fluctuations and on the anisotropy, which is left out.", "The remaining notes are on the crystal's structure and ground state.", "The magnetic order is undecided, since the lowest states are too close to rank with confidence.", "The gap depends on the order: in r²SCAN+U and on the same k-points, another state, with a net moment of 2.0 μB per formula unit, has a gap that is 0.06 eV narrower."]}, "run_times": {"this_property": ["r²SCAN+U single point, 6 runs (spin-polarised): from 67 s to 4.1 min (both of those: 32 atoms, 18 k-points) on 4 vCPUs, summing to 14 min.", "r²SCAN+U single point, 9 runs (32 atoms, spin-polarised): from 34 s (16 k-points) to 88 s (18 k-points) on 16 vCPUs, summing to 8.2 min.", "UppASD, classical Heisenberg Monte Carlo temperature scan with the model's ground state and spin waves (2 spins and 14 couplings per cell, supercells of some thousands of spins): 15 s on 16 vCPUs (Intel Xeon).", "Together these used 3.2 vCPU-hours."]}}